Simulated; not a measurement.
{"material": "amorphous SiO₂/largely crystalline HfO₂ with an oxide layer of 75% Tc and 25% Na", "family": "dipole layers between amorphous silica and largely crystalline hafnia", "design": {"dopant": "Na", "codopant": "Tc", "share": 75}, "added_cations_1e14_per_cm2": {"Na": 1.81, "Tc": 5.44}, "method": "Learned potentials made this structure. NEP89 quenched the two films, and PET-MAD relaxed them, and then, with every mass set to 25 u, melted the middle of the stack at 5000 K, held it at 3200 K for 4.5 ps, cooled it to 1400 K in 9 ps and then to 100 K, and relaxed it. r²SCAN at 500 eV (PAW, Γ point, dipole correction) then relaxed it for up to 12 steps, towards 0.12 eV/Å. Atoms tagged 0 stayed where the potentials put them, and those tagged 2 moved as one body. The undoped stacks' and crystalline oxides' values were calculated beforehand in the DFT code, with the same PAW files. A threshold shift is the vacuum step of a blank, which is the same stack with a layer of HfO₂, less this stack's. In trials with Tc alone, no chain of bonds joined the silica to the hafnia in 8 of 11 cells. The shift of such a cell is that of two separate faces with the oxide between them, and not of a bonded gate stack.", "check_against_measurements": "This method missed its check: for six elements, differences between mean shifts were 0.32 V off, where 0.25 was allowed and predicting no change gives 0.44. That supports a large change's direction, and not its size. The other quantities are unchecked. No measured shift was compared for Na. No measured shift was compared for Tc.", "limits": "There is no silicon channel, gate metal or fixed charge, and the layer was put at the interface by hand. The potentials have no explicit long-range electrostatics. PET-MAD's energies favour large dipoles more than r²SCAN's do, so it probably exaggerates differences between layers. The slab's free faces can set its gap. The melt's height is fixed by an assumed volume for each oxide, which the added thickness mostly repeats.", "note": "This is one small glass. Its step scatters from glass to glass by 0.6 to 1.2 V, depending on the layer, so only the mean of many is a prediction. A state's shares are as the DFT code divides it among the atoms, and another division would give other shares.", "zero_of_the_shifts": "The blank only adds HfO₂ to HfO₂, which should shift nothing, yet its vacuum step lies 0.26 ± 0.05 V from that of the stack with no layer, for an unknown cause. So the zero of these shifts is unsure by about that much, and those from the blank were mostly more negative than the measured ones.", "r2SCAN": {"vacuum_step_hafnia_less_silica_eV": -0.096, "slab_gap_eV": 0.904, "highest_filled_state_shares": {"O": 0.95, "Si": 0.0, "Hf": 0.05, "Tc": 0.0, "Na": 0.0}, "lowest_empty_state_shares": {"O": 0.48, "Si": 0.0, "Hf": 0.04, "Tc": 0.48, "Na": 0.0}, "threshold_shift_V": -1.53, "largest_force_left_eV_per_angstrom": 0.089, "dopants": {"Na": {"effective_coordination_number": 4.16, "oxygen_bond_angstrom": 2.477, "share_of_its_oxygens_on_Si": 0.78, "share_of_its_oxygens_on_Hf": 0.0}, "Tc": {"effective_coordination_number": 4.03, "oxygen_bond_angstrom": 1.732, "share_of_its_oxygens_on_Si": 0.12, "share_of_its_oxygens_on_Hf": 0.42}}, "Si_O_Si_bridges": 47, "oxygens_on_one_Si": 3, "O_O_bonds": 0}, "structure_from_the_learned_potentials": {"cell_angstrom": [10.5, 10.5, 31.0], "elements": "O Si O O O O O O O O O O O Si Si Si O O Si Si O O O O Si Si O Si Si O Si O Si O O O O Si O Si Si O O O Si O O O O O Si O O O O O O O Si O Si O Si O O Si Si Si Si O O O O Hf O O O Hf O O O Hf O O Hf O O Hf Hf O O Hf O O O O Hf O O O O Hf Hf O Hf O Hf Hf O Hf O O O Hf O O Hf O O Hf O O O Hf Hf O Hf O O O O Hf Hf O O Hf O O O O O Hf O O O Tc O O Tc Tc O O O Tc O O O O O O O Tc O O O Na O O O O Tc O Na O", "tags": "100110001110111100110010000011100110110001111101011010011110000111001100121121222111221122211111122121222221211212221121221121112212211221112221111111111111111111111111111111", "positions_angstrom": [[7.6, 9.176, 12.024], [8.002, 7.991, 5.89], [7.133, 3.147, 7.261], [7.974, 6.517, 9.29], [1.229, 6.381, 10.457], [8.863, 3.274, 5.353], [6.727, 7.056, 5.503], [1.797, 2.548, 8.34], [9.803, 7.504, 12.028], [1.503, 6.406, 13.08], [4.855, 5.505, 12.79], [3.029, 1.208, 6.426], [10.119, 10.081, 12.041], [6.254, 10.102, 11.688], [9.743, 3.501, 11.538], [2.416, 7.549, 13.74], [7.755, 9.486, 5.228], [6.931, 1.698, 5.004], [4.9, 4.905, 11.327], [3.282, 9.972, 11.935], [6.109, 5.636, 7.636], [7.339, 0.576, 7.364], [5.475, 8.27, 21.434], [2.779, 5.827, 8.242], [5.842, 5.8, 6.049], [6.678, 1.872, 8.131], [9.803, 2.257, 7.809], [6.895, 0.259, 5.806], [4.52, 8.964, 9.413], [10.448, 2.205, 12.266], [0.425, 6.322, 11.87], [10.271, 7.116, 8.021], [10.006, 3.238, 6.49], [6.166, 0.093, 17.244], [5.402, 3.309, 11.314], [5.298, 10.439, 5.808], [5.907, 5.63, 10.316], [6.833, 2.518, 11.192], [10.113, 4.796, 6.936], [2.876, 5.554, 6.642], [8.895, 7.682, 8.679], [7.068, 2.106, 9.645], [10.318, 3.492, 10.012], [5.827, 9.793, 10.177], [9.122, 8.876, 11.47], [8.128, 3.366, 11.648], [8.03, 8.326, 7.474], [3.5, 7.678, 9.962], [1.516, 6.285, 6.057], [4.825, 10.007, 12.551], [0.579, 0.838, 11.63], [4.183, 9.732, 7.973], [6.755, 1.127, 11.995], [0.881, 2.665, 5.841], [4.234, 6.1, 5.918], [9.186, 8.787, 9.848], [2.572, 8.715, 12.656], [3.42, 10.042, 10.339], [2.74, 6.272, 9.806], [3.01, 3.944, 6.448], [10.464, 6.344, 6.597], [6.355, 4.455, 5.234], [4.367, 0.51, 7.011], [3.426, 4.999, 10.621], [2.118, 0.663, 12.185], [6.36, 6.452, 9.011], [2.219, 2.569, 6.76], [7.271, 3.165, 5.648], [0.332, 2.305, 9.052], [5.621, 7.838, 8.808], [9.401, 7.14, 5.591], [5.075, 1.674, 7.914], [6.712, 6.522, 19.962], [9.166, 9.968, 25.568], [2.156, 2.362, 20.312], [3.44, 10.222, 20.457], [5.666, 8.505, 24.175], [7.237, 8.481, 20.493], [2.166, 0.728, 23.988], [2.167, 3.253, 24.176], [7.417, 0.762, 25.944], [3.582, 3.966, 19.531], [1.731, 7.667, 20.463], [9.486, 3.425, 17.841], [7.415, 7.386, 24.464], [3.915, 6.013, 25.936], [3.658, 6.916, 22.276], [5.96, 2.807, 21.402], [2.167, 9.97, 25.569], [3.918, 8.82, 25.996], [9.164, 0.722, 23.985], [5.543, 6.404, 18.291], [4.143, 6.269, 19.824], [7.047, 2.774, 17.051], [2.543, 7.609, 17.699], [7.512, 1.86, 22.312], [4.978, 0.241, 19.089], [3.917, 0.762, 25.94], [2.167, 8.503, 24.177], [1.856, 4.863, 20.193], [5.667, 5.979, 23.983], [3.76, 8.165, 20.421], [3.916, 2.138, 24.469], [9.166, 3.248, 24.18], [5.666, 4.722, 25.565], [7.413, 3.572, 25.995], [3.915, 7.389, 24.466], [0.325, 3.392, 20.627], [7.415, 8.82, 25.991], [5.663, 6.104, 21.751], [9.316, 4.648, 20.158], [0.418, 3.569, 25.995], [4.939, 8.567, 18.815], [5.667, 9.971, 25.568], [9.168, 8.499, 24.177], [0.414, 6.01, 25.945], [8.93, 5.674, 21.801], [6.606, 10.402, 20.092], [9.17, 5.972, 23.984], [1.8, 6.017, 21.874], [2.161, 5.977, 23.986], [3.917, 3.572, 25.994], [8.197, 9.379, 15.64], [2.412, 1.026, 21.731], [0.416, 7.383, 24.47], [7.402, 5.361, 17.782], [9.218, 0.898, 21.82], [0.27, 4.644, 22.238], [0.417, 8.819, 25.996], [7.416, 6.013, 25.936], [0.251, 9.325, 19.099], [2.166, 4.721, 25.568], [7.415, 2.135, 24.47], [0.776, 9.926, 21.69], [4.816, 2.183, 19.714], [0.417, 2.134, 24.469], [5.666, 3.254, 24.174], [7.522, 7.198, 22.301], [1.478, 8.173, 14.997], [0.491, 1.962, 22.335], [5.669, 0.728, 23.987], [9.166, 4.72, 25.568], [0.414, 0.76, 25.94], [0.26, 7.222, 22.353], [7.705, 8.473, 18.308], [2.559, 1.768, 16.679], [1.068, 1.103, 16.164], [6.923, 6.427, 14.079], [7.855, 3.712, 18.188], [7.745, 9.849, 17.218], [3.479, 0.551, 17.53], [9.643, 1.822, 20.2], [2.379, 3.112, 17.758], [0.09, 8.631, 20.607], [1.613, 5.508, 16.196], [7.112, 4.599, 21.965], [0.54, 1.002, 9.999], [4.724, 4.631, 18.067], [10.169, 4.917, 12.138], [3.412, 2.251, 15.319], [4.068, 1.923, 22.34], [5.395, 6.029, 14.637], [9.351, 7.335, 20.321], [5.375, 4.44, 15.138], [4.623, 4.332, 21.306], [10.374, 10.023, 14.876], [5.476, 6.845, 16.243], [3.742, 7.058, 14.456], [8.897, 0.452, 17.72], [7.186, 3.123, 19.711], [1.392, 7.128, 16.556], [10.354, 7.366, 17.184], [3.619, 1.91, 9.905], [8.892, 9.512, 21.21]]}, "structure_after_r2SCAN": {"cell_angstrom": [10.5, 10.5, 31.0], "elements": "O Si O O O O O O O O O O O Si Si Si O O Si Si O O O O Si Si O Si Si O Si O Si O O O O Si O Si Si O O O Si O O O O O Si O O O O O O O Si O Si O Si O O Si Si Si Si O O O O Hf O O O Hf O O O Hf O O Hf O O Hf Hf O O Hf O O O O Hf O O O O Hf Hf O Hf O Hf Hf O Hf O O O Hf O O Hf O O Hf O O O Hf Hf O Hf O O O O Hf Hf O O Hf O O O O O Hf O O O Tc O O Tc Tc O O O Tc O O O O O O O Tc O O O Na O O O O Tc O Na O", "tags": "100110001110111100110010000011100110110001111101011010011110000111001100121121222111221122211111122121222221211212221121221121112212211221112221111111111111111111111111111111", "positions_angstrom": [[7.617, 9.164, 11.982], [8.002, 7.991, 5.89], [7.133, 3.147, 7.261], [7.976, 6.524, 9.299], [1.218, 6.36, 10.411], [8.863, 3.274, 5.353], [6.727, 7.056, 5.503], [1.797, 2.548, 8.34], [9.849, 7.513, 12.021], [1.603, 6.382, 12.98], [4.81, 5.548, 12.698], [3.029, 1.208, 6.426], [10.128, 10.084, 12.024], [6.268, 10.095, 11.674], [9.752, 3.507, 11.537], [2.477, 7.479, 13.761], [7.755, 9.486, 5.228], [6.931, 1.698, 5.004], [4.887, 4.864, 11.276], [3.287, 9.958, 11.97], [6.109, 5.636, 7.636], [7.339, 0.576, 7.364], [5.572, 7.746, 21.305], [2.779, 5.827, 8.242], [5.842, 5.8, 6.049], [6.678, 1.872, 8.131], [9.803, 2.257, 7.809], [6.895, 0.259, 5.806], [4.515, 8.958, 9.423], [10.464, 2.213, 12.256], [0.453, 6.315, 11.844], [10.271, 7.116, 8.021], [10.006, 3.238, 6.49], [6.241, -0.41, 17.106], [5.406, 3.282, 11.316], [5.298, 10.439, 5.808], [5.912, 5.574, 10.277], [6.847, 2.509, 11.191], [10.113, 4.796, 6.936], [2.876, 5.554, 6.642], [8.895, 7.682, 8.679], [7.081, 2.106, 9.64], [10.321, 3.496, 10.008], [5.816, 9.823, 10.162], [9.145, 8.872, 11.454], [8.138, 3.365, 11.645], [8.03, 8.326, 7.474], [3.526, 7.636, 9.987], [1.516, 6.285, 6.057], [4.844, 9.993, 12.54], [0.589, 0.844, 11.627], [4.183, 9.732, 7.973], [6.781, 1.112, 11.98], [0.881, 2.665, 5.841], [4.234, 6.1, 5.918], [9.209, 8.79, 9.834], [2.583, 8.765, 12.804], [3.401, 9.982, 10.366], [2.741, 6.248, 9.802], [3.01, 3.944, 6.448], [10.464, 6.344, 6.597], [6.355, 4.455, 5.234], [4.367, 0.51, 7.011], [3.413, 4.944, 10.577], [2.129, 0.668, 12.163], [6.364, 6.446, 9.01], [2.219, 2.569, 6.76], [7.271, 3.165, 5.648], [0.332, 2.309, 9.05], [5.63, 7.837, 8.832], [9.401, 7.14, 5.591], [5.075, 1.674, 7.914], [6.805, 6.011, 19.804], [9.26, 9.419, 25.422], [2.264, 1.837, 20.16], [3.534, 9.691, 20.331], [5.76, 7.956, 24.028], [7.311, 7.957, 20.351], [2.26, 0.178, 23.842], [2.261, 2.704, 24.03], [7.51, 0.212, 25.797], [3.69, 3.451, 19.403], [1.827, 7.132, 20.341], [9.531, 2.933, 17.644], [7.509, 6.837, 24.318], [4.008, 5.463, 25.789], [3.749, 6.387, 22.134], [6.078, 2.275, 21.256], [2.26, 9.421, 25.423], [4.011, 8.271, 25.849], [9.258, 0.173, 23.839], [5.624, 5.886, 18.158], [4.252, 5.746, 19.703], [7.088, 2.244, 16.825], [2.544, 7.017, 17.637], [7.617, 1.319, 22.15], [5.039, -0.273, 18.947], [4.01, 0.213, 25.793], [2.26, 7.954, 24.031], [1.969, 4.344, 20.061], [5.761, 5.43, 23.836], [3.861, 7.643, 20.3], [4.01, 1.588, 24.322], [9.26, 2.699, 24.033], [5.76, 4.172, 25.418], [7.507, 3.023, 25.848], [4.008, 6.839, 24.32], [0.436, 2.858, 20.494], [7.509, 8.271, 25.845], [5.757, 5.573, 21.624], [9.475, 4.178, 20.022], [0.511, 3.02, 25.848], [5.004, 8.051, 18.682], [5.761, 9.422, 25.422], [9.262, 7.95, 24.03], [0.507, 5.461, 25.798], [9.029, 5.135, 21.678], [6.679, 9.882, 19.924], [9.263, 5.422, 23.837], [1.886, 5.471, 21.75], [2.254, 5.427, 23.839], [4.011, 3.022, 25.848], [8.361, 8.979, 15.576], [2.514, 0.505, 21.59], [0.509, 6.834, 24.323], [7.447, 4.854, 17.564], [9.333, 0.35, 21.679], [0.385, 4.092, 22.122], [0.511, 8.27, 25.85], [7.509, 5.464, 25.789], [0.359, 8.748, 18.94], [2.26, 4.171, 25.421], [7.509, 1.586, 24.323], [0.827, 9.409, 21.516], [4.927, 1.664, 19.564], [0.51, 1.585, 24.322], [5.76, 2.705, 24.028], [7.622, 6.665, 22.138], [1.478, 7.908, 15.053], [0.595, 1.424, 22.181], [5.763, 0.179, 23.841], [9.26, 4.17, 25.422], [0.508, 0.21, 25.794], [0.327, 6.682, 22.186], [7.81, 7.978, 18.172], [2.712, 1.368, 16.497], [1.244, 0.755, 15.873], [6.877, 6.797, 13.841], [7.895, 3.196, 17.952], [7.84, 9.398, 17.145], [3.557, 0.107, 17.36], [9.715, 1.321, 20.075], [2.454, 2.672, 17.603], [0.192, 8.061, 20.456], [1.691, 5.116, 15.851], [7.218, 4.063, 21.817], [0.539, 1.005, 9.994], [4.79, 4.131, 17.896], [10.177, 4.925, 12.135], [3.65, 1.893, 15.212], [4.164, 1.392, 22.184], [5.539, 6.019, 14.468], [9.461, 6.797, 20.129], [5.93, 4.41, 14.702], [4.734, 3.802, 21.162], [10.409, 9.758, 14.75], [5.582, 6.564, 16.166], [3.811, 6.982, 14.461], [8.94, 0.014, 17.723], [7.274, 2.673, 19.514], [1.398, 6.652, 16.45], [10.354, 6.712, 17.088], [3.6, 1.889, 9.932], [8.988, 8.952, 21.061]]}, "run_times": ["melt and quench of 2 cells with the learned potential PET-MAD, 64 runs (174 atoms): 2,402 to 5,936 s each on 4 vCPUs (AMD EPYC, Intel Xeon).", "r²SCAN relaxation, 128 runs (174 atoms): 200 to 1,229 s each on 16 vCPUs (AMD EPYC, Intel Xeon).", "HSE06 single point, 3 runs (174 atoms): 1,116 to 1,695 s each on 16 vCPUs (Intel Xeon)."]}